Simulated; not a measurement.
{"step": "Pt(cyclo[C(CH2)CHCHCHCH])(CH3)3* → Pt(CH3)3* + cyclo[C(CH2)CHCHCHCH]*", "face": "Pt(111)", "about": "Part of a network of reactions for the thermal atomic layer deposition of Pt on itself. The slab was cut from the crystal at rev-vdW-DF2's lattice (a = 3.954 Å), and is 6.8 Å thick, with its lowest 50% of atoms held. In rev-vdW-DF2's tests of this slab with Cl, CO and an adatom, a finer k-mesh than the energies' moved an energy of adsorption by up to 0.02 eV (1.5%), a wider cell (where the site was the same) by 0.03 eV (1.7%), and more held layers by 0.04 eV (2.7%), where the percentages are of those energies' mean size.", "method": "Plane-wave PAW DFT in our DFT code. rev-vdW-DF2 made the structures and vibrations, from starts that learned potentials proposed, and r²SCAN+rVV10, optB88-vdW and RPBE are single points on those structures. optB88-vdW is close kin to rev-vdW-DF2, so their agreement shows little, and RPBE has no dispersion, so it binds large fragments too weakly. A star marks what is adsorbed. Each fragment is alone in its cell on a clean face, where a film that grows is crowded and rough. Energies are electronic, with no zero-point energy unless they say so. The slab is Pt100, with its lowest 50 atoms held, in a cell of 1.69 nm² by 25 Å, with a dipole correction. Its k-mesh is 2×2 shifted for structures and 2×2 shifted for energies, which are extrapolated from a Gaussian smearing of 0.2 eV. Each energy had a search for lower electronic states. rev-vdW-DF2's also tested for a magnet, and the other methods have spin only where it found one. Wavenumbers are with the slab held still, so by the reduced mass the stretch of a bond to one of its atoms is too low, by up to about half where that atom is much the lighter. Reactants and products are each at their lowest found, and apart, from runs that aren't among those timed here. Atoms count as bonded within 1.22 times the sum of their covalent radii plus 0.1 Å, and hollows of different stacking aren't told apart.", "search": "The learned potential PET-MAD began 32 scans, and refined the lowest, which it also tried at 24 other places. Another learned potential climbed from 32 copies of the lowest tops. DFT tried 4 of the lowest paths, and a lower one may exist. Moves between sites and conformers are taken to be faster than the step. One calculator jumped between all these structures, which is the likely cause of any warning on its trajectory's energy.", "known_errors": ["Against 15 barriers of small molecules on Ru, Rh, Ir and NiAl, derived from measurements (three are those of functionals that match molecular beams, one of them RPBE), the mean absolute error was 0.41 eV (46% of the mean size) in rev-vdW-DF2, 0.50 (55%) in r²SCAN+rVV10, 0.35 (39%) in optB88-vdW and 0.16 (18%) in RPBE. On average rev-vdW-DF2 put the 7 from the gas 0.56 eV (77%) too low, the 5 splittings on the surface 0.29 eV (31%) too low and the 3 recombinations 0.28 eV (22%) too high. In rev-vdW-DF2, 29 differences between them of over 0.2 eV (0.87 on average) were 58% off, and 86% had the right sign. So rev-vdW-DF2 missed our pass mark (0.2 eV and 25%, with differences under 50% off and 85% right in sign). RPBE met it. Trends between faces are barely tested. No measured case had a halogen, a precursor or a large ligand, or was on Mo or a silicide.", "In all 26 whole reactions that were checked against tabulated enthalpies (of metal halides, carbonyls and RuO₄), all four methods put the way from the gaseous precursor to the film too far uphill, by a mean 1.6 to 1.9 eV a molecule (47% to 57% of the mean size). Their spread doesn't show this error, and how it's shared among the steps is unknown.", "A random 162 steps were searched again on PET-MAD alone, about three times as hard and from another seed. In rev-vdW-DF2 its top was over 0.1 eV lower (about 14% of a typical barrier) in 24, and that much higher in 11. Only 10 of the lower ones were converged saddles that lead to the products, and those were at most 0.5 eV lower.", "As a test of the program alone, VASP made r²SCAN+rVV10 single points on the same structures for 1099 steps of smaller fragments without spin. Its barriers differed from our DFT code's by a mean 0.004 eV (0.6% of their mean size), and by at most 0.03."], "outcome": "The top is a saddle that was converged on DFT's forces, with a negative curvature along its mode. DFT relaxations from its two sides gave the structures before and after it. Those could stop at 0.05 eV/Å, so either may be a shelf and no true minimum.", "top_above_the_reactants_eV": {"rev-vdW-DF2": 0.04, "r²SCAN+rVV10": 0.05, "optB88-vdW": 0.03, "RPBE": 0.0, "range": "0.05 eV, of values near zero (0.02 eV without RPBE)"}, "reaction_energy_eV": {"rev-vdW-DF2": -1.23, "r²SCAN+rVV10": -1.35, "optB88-vdW": -1.21, "RPBE": -1.54, "range": "0.33 eV, 25% of their mean size (0.14 eV without RPBE)", "signs": "agree"}, "rates": {"about": "By transition-state theory, at kT/h over the highest in free energy of the top and the two sides, with no tunnelling, diffusion or count of equivalent paths. Where two fragments meet, a constant is per site, and is to be multiplied by both coverages. The adsorbate's atoms vibrate harmonically on a rigid slab, with imaginary modes and those under 50 cm⁻¹ raised to that, which understates the entropy of what is loosely bound.", "°C": [200, 300, 400], "forward": {"rev-vdW-DF2_zero_point_change_to_the_top_eV": -0.02, "rev-vdW-DF2_prefactor_over_the_top_at_300_°C_per_s": "4.2e+12", "log10_rate_constant_per_s": {"rev-vdW-DF2": [12.4, 12.4, 12.5], "r²SCAN+rVV10": [12.3, 12.4, 12.5], "optB88-vdW": [12.6, 12.6, 12.6], "RPBE": [12.9, 12.8, 12.8], "range": [0.6, 0.4, 0.3], "range_without_RPBE": [0.3, 0.2, 0.1]}}, "backward": {"rev-vdW-DF2_zero_point_change_to_the_top_eV": 0.01, "rev-vdW-DF2_prefactor_over_the_top_at_300_°C_per_s": "8.4e+10", "log10_rate_constant_per_s": {"rev-vdW-DF2": [-2.7, -0.4, 1.3], "r²SCAN+rVV10": [-4.1, -1.5, 0.3], "optB88-vdW": [-2.4, -0.1, 1.5], "RPBE": [-5.5, -2.7, -0.7], "range": [3.1, 2.6, 2.2], "range_without_RPBE": [1.7, 1.4, 1.2]}}}, "in_rev-vdW-DF2": {"apart": {"Pt(cyclo[C(CH2)CHCHCHCH])(CH3)3*": "Pt to 3 Pt; C to 1 Pt (×5)", "Pt(CH3)3*": "Pt to 3 Pt", "cyclo[C(CH2)CHCHCHCH]*": "C to 1 Pt (×5)"}, "along_the_path": {"before": {"eV_against_the_top_on_the_structures_mesh": -0.04, "parting_Pt1–C10_Å": 2.24, "bonded": "Pt to 3 Pt; C to 1 Pt (×5)"}, "top": {"eV_against_the_top_on_the_structures_mesh": 0.0, "parting_Pt1–C10_Å": 2.39, "bonded": "Pt to 3 Pt; C to 1 Pt (×5)"}, "after": {"eV_against_the_top_on_the_structures_mesh": -1.03, "parting_Pt1–C10_Å": 3.62, "bonded": "Pt to 3 Pt; C to 1 Pt (×5)"}}, "at_the_top": {"bonds_to_the_slab_Å": {"Pt1–Pt(s)": [2.66, 2.67, 3.09], "C2–Pt(s)": [2.1], "C5–Pt(s)": [2.36], "C6–Pt(s)": [2.07], "C8–Pt(s)": [2.15], "C12–Pt(s)": [2.17]}, "own_bonds_Å": {"C2–C5": 1.46, "C5–C6": 1.49, "C6–C8": 1.5, "Pt1–C10": 2.39, "C8–C10": 1.48, "C5–C12": 1.45, "C10–C12": 1.49, "Pt1–C14": 2.1, "Pt1–C18": 2.1, "Pt1–C22": 2.11}, "bader_charge_e": 0.3, "bader_charges_e": {"Pt1": 0.34, "C2": -0.04, "C5": -0.04, "C6": -0.05, "C8": -0.04, "C10": -0.06, "C12": -0.05, "C14": -0.08, "C18": -0.07, "C22": -0.09}, "work_function_eV": {"clean": 5.94, "with_it": 4.85}, "d_band_centre_of_the_bonded_atoms_when_clean_eV": -2.17, "largest_move_of_a_slab_atom_Å": 0.29, "wavenumbers_cm-1": "49i 58 81 95 98 111 130 137 155 166 192 203 287 290 304 318 348 371 412 470 497 504 509 563 612 647 704 750 772 792 804 809 816 840 845 856 875 896 928 946 970 1003 1013 1027 1140 1175 1184 1202 1221 1241 1260 1292 1357 1373 1392 1398 1403 1419 1421 1422 2906 2939 2946 2975 2987 3001 3024 3037 3043 3046 3051 3056 3063 3073 3077", "structure_Å": "Pt1 0.00 0.00 2.24; C2 1.88 -5.68 2.16; H3 0.99 -6.18 2.56; H4 2.81 -6.05 2.61; C5 1.80 -4.23 2.09; C6 3.00 -3.37 2.00; H7 3.89 -3.69 2.58; C8 2.53 -1.97 2.23; H9 3.23 -1.28 2.71; C10 1.14 -2.05 2.73; H11 0.97 -1.80 3.78; C12 0.64 -3.38 2.32; H13 -0.29 -3.79 2.73; C14 1.30 0.68 3.75; H15 2.27 0.21 3.57; H16 0.90 0.41 4.74; H17 1.40 1.77 3.66; C18 -1.38 -0.90 3.55; H19 -2.34 -0.37 3.45; H20 -1.50 -1.94 3.23; H21 -1.01 -0.84 4.58; C22 -1.00 1.72 2.94; H23 -2.03 1.71 2.53; H24 -1.04 1.69 4.04; H25 -0.46 2.60 2.59; Pt(s) -0.79 -1.23 0.02; Pt(s) 2.09 -1.15 0.28; Pt(s) 0.70 1.29 0.01; Pt(s) 2.05 -6.10 0.11; Pt(s) 0.59 -3.62 0.16; Pt(s) 3.54 -3.59 0.01"}}, "notes": ["Whatever has over nine atoms other than H is in a wider cell than the rest. Each energy is taken against its own cell's clean slab."], "doubts": ["Some of these results are doubtful; see the notes after them."], "notes_on_the_results": {"doubts": ["Pt(cyclo[C(CH2)CHCHCHCH])(CH3)3* has a ring that lies on the slab, and holds its Pt by only one carbon, so it's well on the way to splitting."]}, "run_times": ["a search for a fragment's poses with the learned potential PET-MAD (125 atoms): 1,890 s on 16 vCPUs (Intel Xeon).", "a search for a step's saddles with the learned potential PET-MAD (125 atoms): 2,601 s on 16 vCPUs (Intel Xeon).", "rev-vdW-DF2 search for a saddle and its ends in our DFT code, with the learned potential PET-MAD choosing the steps, 2 runs (125 atoms): 1,541 to 3,184 s each on 16 vCPUs (AMD EPYC).", "rev-vdW-DF2 relaxation of a slab in our DFT code (100 atoms): 124 s on 16 vCPUs (Intel Xeon).", "rev-vdW-DF2 single point on a slab in our DFT code, with a search for lower electronic states, 3 runs (100 to 125 atoms): 39 to 1,514 s each on 16 vCPUs (AMD EPYC, Intel Xeon).", "r²SCAN+rVV10 single point on a slab in our DFT code, with a search for lower electronic states, 2 runs (100 to 125 atoms): 258 to 495 s each on 16 vCPUs (AMD EPYC, Intel Xeon).", "optB88-vdW single point on a slab in our DFT code, with a search for lower electronic states, 2 runs (100 to 125 atoms): 83 to 113 s each on 16 vCPUs (AMD EPYC, Intel Xeon).", "RPBE single point on a slab in our DFT code, with a search for lower electronic states, 2 runs (100 to 125 atoms): 79 to 174 s each on 16 vCPUs (AMD EPYC, Intel Xeon).", "searches for saddles and their ends with a learned potential, and not DFT (125 atoms): 31 s on one shared H100.", "rev-vdW-DF2 force constants of an adsorbate by finite differences in our DFT code, 5 runs (125 atoms): 1,214 to 2,093 s each on 16 vCPUs (AMD EPYC, Intel Xeon)."]}